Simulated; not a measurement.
{"formula": "NaPtUS3", "space_group": "Cmcm", "property": "magnetic ground state among collinear orders", "method": {"name": "r²SCAN", "program": "dft", "known_error": "On compounds of Ce, Yb and the actinides in our tests, it told rightly whether a magnet has a net moment or is an antiferromagnet in 29 of 41, and gave moments to 30 of 43 that have no magnetic order. Its competing phases and elements may have used any of our builds. Put on one zero, their energies agreed within 0.13 meV per atom in nine of ten, but about one magnetic run in fifty ended in another state."}, "notes": ["The moments are spins alone, and a site's is that within a sphere whose radius is about 0.4 of its atom's shortest bond.", "The values with spin–orbit coupling rest on a further run, with no atom moved and the spins started along c. All the others leave it out. A small change in an actinide's spin doesn't show that the coupling matters little.", "A partly filled 5f shell has several states in r²SCAN, and a calculation can end in one that is up to 0.1 eV per atom above the lowest, with another gap and another ranking of the magnetic orders.", "The moments on uranium are the spins alone, without the orbital moment, which opposes the spin and is usually as large or larger. The real moments on uranium, and their order, may be quite different, or they may vanish.", "r²SCAN puts the filled 5f levels of uranium too high and the empty ones too low, so the real gap may be much wider than r²SCAN's.", "The ground state's two gaps alone don't show whether spin–orbit coupling has inverted the bands.", "With spin–orbit coupling a gap in r²SCAN is usually too narrow, unless the bands are inverted, so it needn't be nearer the real one than the gap without."], "caution": "Some of these results are doubtful; see the notes after them.", "values": {"magnetic_order": "antiferromagnetic", "kind_of_order_is_decided_in_this_method": true, "net_moment_μB_per_formula_unit": 0.0, "site_moments_μB": {"U": [1.45, -1.45]}, "with_spin_orbit": {"sizes_of_spin_moments_μB": {"U": 1.3}}, "without_it_on_the_same_k_points": {"sizes_of_spin_moments_μB": {"U": 1.45}}}, "structure": {"cell": {"a": 3.989, "b": 12.796, "c": 10.216}, "sites": [["Na", "4c", 0, 0.2608, 0.25], ["Pt", "4c", 0, 0.5678, 0.25], ["U", "4a", 0, 0, 0], ["S", "4c", 0, 0.9404, 0.25], ["S", "8f", 0, 0.3638, 0.5403]], "relaxed_in": "r²SCAN", "starting_structure": "a calculated one from the Alexandria database"}, "ground_state": {"method": "r²SCAN", "program": "dft", "energy_above_hull_meV_per_atom": 120}, "notes_on_the_results": {"notes": ["By their coarse meshes of k-points, the list's energies can be several meV off.", "Spins are opposed in all of the U–U pairs at 3.99 Å and in all at 5.11 Å. The spins form alternating (112) layers, 3.1 Å apart. The pairs that S bridges at over 140° are U–S–U at 5.11 Å (147°), all opposed.", "This is the lowest state found from 17 collinear starts. The list's distances and energies, per U, are from rougher runs with fewer k-points, on one structure close to the final one. With the two compared states relaxed and with the full k-points, this state lies 11.0 meV per U below parallel spins. The list leaves out further states, from +32 up. In the list, the states at −31, −0.3 and 0 are metals."]}}